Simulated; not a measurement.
{"formula": "LuB12H12", "space_group": "C2/c", "property": "refractive index and optical absorption", "method": {"name": "r²SCAN by independent particles, moved to HSE06's gap, without excitons, local fields, phonons or spin–orbit coupling", "program": "dft", "known_error": "We have no test on magnets, and in our tests on 54 other crystals with direct gaps over 1.2 eV, it missed the refractive index measured below the gap by 3% on average."}, "notes": ["In a magnet one shift for all transitions is crude, and those within an ion's own shell, which colour many such crystals, are missing. Local fields would lower the index and the absorption most for light polarised perpendicular to its layers. In our tests on four layered semiconductors, that index less the one within the layers was 0.2 to 0.6 too high, so a large birefringence may be half the real one, and a small one many times too small or of the wrong sign.", "The onsets share the error of HSE06's gap. We have no test on such magnets, and in our tests on 44 magnetic insulators of 3d metals HSE06 missed the measured gap by 0.7 eV on average.", "Coordinates of k are in the reciprocal axes of the conventional cell.", "The remaining notes are on the crystal's structure and ground state.", "r²SCAN can choose the wrong magnetic order, or give one to a crystal that really has none."], "caution": "Some of these results are doubtful; see the notes after them.", "structure": {"cell": {"a": 6.569, "b": 12.151, "c": 12.526, "beta": 91.61}, "sites": [["Lu", "4e", 0, 0.1944, 0.25], ["B", "8f", 0.0422, 0.1386, 0.8857], ["B", "8f", 0.0881, 0.0211, 0.8045], ["B", "8f", 0.09, 0.2565, 0.8046], ["B", "8f", 0.1616, 0.211, 0.6767], ["B", "8f", 0.1648, 0.0655, 0.6751], ["B", "8f", 0.2416, 0.1385, 0.7932], ["H", "8f", 0.0749, 0.1392, -0.0206], ["H", "8f", 0.0857, 0.3585, 0.1717], ["H", "8f", 0.155, 0.0614, 0.3468], ["H", "8f", 0.1652, 0.3386, 0.8426], ["H", "8f", 0.2176, 0.4841, 0.3765], ["H", "8f", 0.2166, 0.2398, 0.3782]], "relaxed_in": "r²SCAN", "starting_structure": "a guess, made by putting other elements into another crystal's structure, and relaxing or resizing it with learned potentials"}, "values": {"refractive_index_at_long_wavelengths": 1.99, "electronic_permittivity": 3.95, "refractive_index_at_589_nm": 1.91, "refractive_index_at_589_nm_by_polarisation": {"at 17° from c": 1.77, "at 19° from a": 1.86, "along b": 2.07}, "birefringence_at_long_wavelengths": 0.064, "birefringence_at_589_nm": 0.294, "abbe_number": null, "onset_of_direct_absorption_at_1_per_μm_eV": 1.64, "onset_above_band_gap_eV": 0.25, "onset_of_direct_absorption_at_10_per_μm_eV": 2.62, "direct_absorption_at_589_nm_per_μm": 5.7, "efficiency_of_an_ideal_solar_cell_0.5_μm_thick_by_direct_absorption_percent": 23.4}, "ground_state": {"method": "r²SCAN", "program": "dft", "energy_above_hull_meV_per_atom": 0, "magnetic_order": "antiferromagnetic"}, "notes_on_the_results": {"notes": ["Every transition is moved up by 0.43 eV, which makes the least direct gap 1.63 eV, as in HSE06. The band gap in HSE06 is 1.38 eV, and without phonons nothing is absorbed between the two.", "The transition across r²SCAN's least direct gap, at a point near k = (0.46, 0, −0.38), is weak: its Kane energy 2|p|²/m is 0.04 eV, as a mean over polarisations. No transition at that point up to 3.0 eV higher has a mean Kane energy of 1 eV.", "The polarisations' onsets lie close together: their spread, from where one reaches 1 per μm to where all do, is 0.04 eV.", "Up to 9 eV, the mean ε₂, smoothed by 0.1 eV, has 6 peaks, of which the lowest in energy and the most prominent are 1.6 at 1.8 eV, 1.1 at 3.6 eV, 4.7 at 6.8 eV and 5.2 at 7.5 eV.", "Light of 589 nm lies above the direct gap, so the index there is the real part of a complex one, which we haven't tested and which can change fast with the wavelength. The mean index rises by 0.2345 from 656 to 486 nm, for an Abbe number of 3.8, which doesn't count, since the crystal absorbs at or near those wavelengths.", "Sunlight (AM1.5G) offers 33.5 mA/cm² above the band gap of 1.38 eV, of which a film 500 nm thick on a mirror, with no reflection at its front, absorbs 23.6 by direct transitions. With only the radiative loss of a perfect absorber with that gap, a film's efficiency would be 23.4%.", "The remaining notes are on the crystal's structure and ground state.", "The crystal's relaxation moved far from the starting structure.", "Where a spin is spread over several atoms, as here, the gap in r²SCAN was typically about half of HSE06's in our tests."]}, "run_times": {"this_property": ["HSE06 single point with band energies (50 atoms, 24 k-points, bands at 6 k-points, spin-polarised): 98 s on 32 vCPUs (Intel Xeon).", "r²SCAN single point with independent-particle optics (50 atoms, 108 k-points, 204 bands, k·p interpolation between the k-points, spin-polarised): 3.9 min on 16 vCPUs (Intel Xeon).", "r²SCAN single point with independent-particle optics (50 atoms, 108 k-points, 1 k-point for the optics, 70 empty bands, spin-polarised): 99 s on 16 vCPUs (Intel Xeon).", "Together these used 2.4 vCPU-hours."]}}